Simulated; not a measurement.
{"material": "amorphous Ti₀.₇Al₀.₃O₁.₈₅ on SiGe₃", "family": "amorphous insulators on silicon, germanium and other cubic channels", "design": {"channel": "SiGe3", "host": "Ti", "guest": "Al", "share": 0.3, "nitrogen": 0}, "what": "one periodic stack of amorphous Ti₀.₇Al₀.₃O₁.₈₅ and SiGe₃(001), with two interfaces", "formula": "Al14Ti32Ge64O101Si24", "method": "A stack is periodic, with two abrupt interfaces on SiGe₃(001), and has no native oxide, interlayer, hydrogen or fixed charge. The insulator has just enough extra anions to take the electrons of the faces' cut bonds. The channel is an unstrained, ordered cell of eight atoms, and not a random alloy. The insulator was melted and quenched between the faces by the learned potential PET-MAD, with every mass set to 25 u, under restraints that keep the channel whole, its back bonds free of anions, the anions apart and the film unpolarised. Then r²SCAN relaxed it for up to about eight steps at one k-point, with the channel's inner planes held, and lined up the two sides by the potentials at their atoms. The insulator's edges are medians over 6 cells of the glass alone, which PET-MAD quenched and r²SCAN relaxed. They are from PBE0 with 1/ε∞ of exact exchange, in one snapshot of PET-MAD's zero-point and 300 K vibrations. The channel's edges are HSE06's at r²SCAN's lattice, with the valence edge raised as spin–orbit coupling raises r²SCAN's. The code is our DFT code, but for the channel's lattice and spin–orbit shift and the glass's ε∞, which are VASP's.", "check_against_measurements": {"summary": "This method failed its check, against internal photoemission from one group on 12 channels and photoemission from seven groups on silicon. Between channels, a change in the insulator's conduction edge over the channel's valence edge was 0.68 eV off (root mean square), where 0.5 was allowed and predicting no change gives 0.70. A change of insulator was 0.69 eV off for electrons, against 0.64, and 0.87 for holes, against 0.92. Without silica, both were about twice as far off as predicting no change. Against internal photoemission, the conduction edges of insulators other than silica lay 0.5 eV too low on silicon, on average, and 0.5 eV too high on germanium. Barriers for holes were 0.7 eV too high on average, and Al₂O₃'s and HfO₂'s on silicon 0.9 to 2.3 eV too high. Nine of the alloy channels weren't compared, SiGe among them. The channel's gap, which the barrier for electrons subtracts, is unchecked, as are the density, the permittivity and the bonds.", "properties": {}}, "caveats": ["The potential feels no long-range field, and it sets where the ions near the interface end up, and so the interface's dipole. Melting eight pairs again in r²SCAN moved their mean barriers by up to 0.7 eV, and the standard errors leave that out.", "A stack has a gap if r²SCAN gives it over 0.3 eV at its one k-point. The others are averaged in, and the mean is unsound if they are the majority.", "By our own rule, a cell is partly crystallised if its cations' strongest Bragg peak is over half a perfect crystal's. Glassy ones have 0.15 to 0.4 of it, and some lie between.", "The hybrid's gaps of these glasses can miss those of real films by about 2 eV either way. Silica's is 9.9 eV against a measured 8.9 (Afanas'ev and Stesmans, 2000)."], "this_stack": {"electron_barrier_ev": 1.156, "hole_barrier_ev": 3.318, "r2scan_gap_at_one_k_point_ev": 1.146}, "mean_of_all_stacks": {"electron_barrier_ev": 0.985, "hole_barrier_ev": 3.488, "percent_with_a_gap": 90.0}, "partly_crystallised": false, "strongest_bragg_peak_of_the_cations": 0.221, "mean_atom_of_the_channel_faces": {"bonds_to_insulator_anions": 2.062, "bonds_to_insulator_cations": 0.0, "bonds_along_the_face": 0.0, "share_with_under_four_bonds": 0.0}, "largest_force_left_ev_angstrom": 0.083, "quench_ps": 13.8, "structure_from_learned_potential": {"lattice_angstrom": [[11.229, 0.0, 0.0], [0.0, 11.229, 0.0], [0.0, 0.0, 32.369]], "sites_fractional": [["Ge", 0.9585, 0.96, 0.4387], ["Ge", 0.2627, 0.2454, 0.4294], ["Ge", 0.038, 0.5204, 0.4347], ["Ge", 0.2548, 0.7835, 0.4324], ["Ge", 0.5158, 0.0304, 0.4336], ["Ge", 0.7206, 0.2516, 0.4285], ["Ge", 0.5413, 0.5427, 0.4218], ["Ge", 0.7533, 0.7529, 0.4228], ["Ge", 0.3828, 0.1256, 0.3845], ["Ge", 0.3688, 0.6367, 0.3906], ["Ge", 0.8715, 0.1245, 0.3948], ["Ge", 0.8849, 0.6158, 0.3889], ["Si", 0.133, 0.3756, 0.3897], ["Si", 0.1114, 0.8806, 0.3901], ["Si", 0.6281, 0.3851, 0.3816], ["Si", 0.6216, 0.8866, 0.3892], ["Si", 0.2452, 0.9992, 0.348], ["Si", 0.2525, 0.5001, 0.3479], ["Si", 0.751, 0.0035, 0.348], ["Si", 0.7575, 0.5029, 0.3447], ["Ge", 0.0002, 0.2506, 0.3495], ["Ge", 0.0009, 0.7506, 0.3466], ["Ge", 0.502, 0.2561, 0.3437], ["Ge", 0.4999, 0.7573, 0.3472], ["Ge", 0.1264, 0.1236, 0.3035], ["Ge", 0.3736, 0.3764, 0.3035], ["Ge", 0.1264, 0.6236, 0.3035], ["Ge", 0.3736, 0.8764, 0.3035], ["Ge", 0.6264, 0.1236, 0.3035], ["Ge", 0.8736, 0.3764, 0.3035], ["Ge", 0.6264, 0.6236, 0.3035], ["Ge", 0.8736, 0.8764, 0.3035], ["Ge", 0.0014, 0.9986, 0.2592], ["Ge", 0.2486, 0.2514, 0.2592], ["Ge", 0.0014, 0.4986, 0.2592], ["Ge", 0.2486, 0.7514, 0.2592], ["Ge", 0.5014, 0.9986, 0.2592], ["Ge", 0.7486, 0.2514, 0.2592], ["Ge", 0.5014, 0.4986, 0.2592], ["Ge", 0.7486, 0.7514, 0.2592], ["Ge", 0.3736, 0.1236, 0.2159], ["Ge", 0.3736, 0.6236, 0.2159], ["Ge", 0.8736, 0.1236, 0.2159], ["Ge", 0.8736, 0.6236, 0.2159], ["Si", 0.1264, 0.3764, 0.2158], ["Si", 0.1264, 0.8764, 0.2158], ["Si", 0.6264, 0.3764, 0.2158], ["Si", 0.6264, 0.8764, 0.2158], ["Si", 0.2486, 0.9986, 0.1735], ["Si", 0.2486, 0.4986, 0.1735], ["Si", 0.7486, 0.9986, 0.1735], ["Si", 0.7486, 0.4986, 0.1735], ["Ge", 0.0014, 0.2514, 0.1735], ["Ge", 0.0014, 0.7514, 0.1735], ["Ge", 0.5014, 0.2514, 0.1735], ["Ge", 0.5014, 0.7514, 0.1735], ["Ge", 0.1264, 0.1236, 0.1301], ["Ge", 0.3736, 0.3764, 0.1301], ["Ge", 0.1264, 0.6236, 0.1301], ["Ge", 0.3736, 0.8764, 0.1301], ["Ge", 0.6264, 0.1236, 0.1301], ["Ge", 0.8736, 0.3764, 0.1301], ["Ge", 0.6264, 0.6236, 0.1301], ["Ge", 0.8736, 0.8764, 0.1301], ["Ge", 0.0029, 0.9973, 0.0867], ["Ge", 0.2546, 0.2439, 0.0867], ["Ge", 0.9978, 0.5017, 0.0825], ["Ge", 0.2501, 0.749, 0.0849], ["Ge", 0.5083, 0.9922, 0.0844], ["Ge", 0.747, 0.2561, 0.0835], ["Ge", 0.5052, 0.4973, 0.0856], ["Ge", 0.7629, 0.7386, 0.0859], ["Ge", 0.3734, 0.1111, 0.0418], ["Ge", 0.3698, 0.6128, 0.0429], ["Ge", 0.8704, 0.1164, 0.0442], ["Ge", 0.8613, 0.6107, 0.0324], ["Si", 0.133, 0.3717, 0.0457], ["Si", 0.1283, 0.8766, 0.043], ["Si", 0.6382, 0.3957, 0.0381], ["Si", 0.6471, 0.8679, 0.045], ["Si", 0.2236, 0.0161, 0.9985], ["Si", 0.2718, 0.4612, 0.0011], ["Si", 0.783, 0.9688, 1.0], ["Si", 0.6909, 0.5311, 0.9702], ["Ge", 0.0174, 0.2306, 0.0067], ["Ge", 0.9924, 0.7669, 0.9977], ["Ge", 0.4886, 0.2665, 0.0075], ["Ge", 0.5133, 0.7402, 0.0078], ["O", 0.4431, 0.8539, 0.9794], ["Ti", 0.0613, 0.9231, 0.7747], ["O", 0.7483, 0.0216, 0.6632], ["Ti", 0.9974, 0.2732, 0.9042], ["O", 0.1843, 0.3634, 0.5866], ["O", 0.4552, 0.0275, 0.4848], ["O", 0.9646, 0.2829, 0.9586], ["O", 0.3866, 0.5536, 0.595], ["O", 0.7597, 0.4351, 0.7413], ["O", 0.1377, 0.7643, 0.6632], ["O", 0.4988, 0.518, 0.8804], ["Ti", 0.0589, 0.4948, 0.8521], ["Ti", 0.2569, 0.1915, 0.5612], ["O", 0.1689, 0.1998, 0.6881], ["O", 0.122, 0.3407, 0.8658], ["O", 0.2556, 0.0775, 0.8584], ["O", 0.9497, 0.0159, 0.8044], ["O", 0.3326, 0.3818, 0.6597], ["O", 0.3754, 0.3021, 0.9006], ["O", 0.2206, 0.1239, 0.462], ["Ti", 0.4029, 0.8743, 0.9251], ["Ti", 0.1042, 0.9292, 0.6674], ["Ti", 0.8989, 0.7157, 0.7319], ["Ti", 0.8617, 0.9637, 0.6229], ["O", 0.5844, 0.6418, 0.965], ["O", 0.8658, 0.0372, 0.5733], ["O", 0.0118, 0.7719, 0.7855], ["O", 0.8801, 0.1773, 0.877], ["Ti", 0.1657, 0.0119, 0.8996], ["Al", 0.3653, 0.4644, 0.7059], ["O", 0.123, 0.1174, 0.9934], ["O", 0.9091, 0.635, 0.6056], ["Al", 0.489, 0.6693, 0.685], ["O", 0.12, 0.6929, 0.5593], ["O", 0.7684, 0.8315, 0.6147], ["O", 0.3433, 0.9157, 0.4306], ["Ti", 0.8122, 0.022, 0.7132], ["Ti", 0.6021, 0.4298, 0.7427], ["Ti", 0.8687, 0.3725, 0.5051], ["Ti", 0.0113, 0.2179, 0.6864], ["O", 0.7052, 0.5395, 0.6042], ["O", 0.2432, 0.806, 0.4887], ["O", 0.2795, 0.8706, 0.8837], ["O", 0.8598, 0.3011, 0.8029], ["O", 0.6249, 0.2197, 0.8864], ["O", 0.3376, 0.1814, 0.6079], ["O", 0.6952, 0.6487, 0.8608], ["Ti", 0.5326, 0.7496, 0.7785], ["Ti", 0.9633, 0.092, 0.5326], ["Ti", 0.3852, 0.4253, 0.5048], ["O", 0.1649, 0.594, 0.8779], ["O", 0.4365, 0.1049, 0.6869], ["Ti", 0.3342, 0.9202, 0.8298], ["O", 0.8712, 0.1774, 0.7233], ["O", 0.5349, 0.2104, 0.9579], ["O", 0.4789, 0.0118, 0.9155], ["O", 0.7269, 0.4237, 0.8606], ["Al", 0.1873, 0.6673, 0.5105], ["O", 0.8915, 0.8831, 0.7248], ["O", 0.0823, 0.7363, 0.9528], ["Al", 0.4448, 0.2876, 0.7889], ["Ti", 0.3012, 0.1412, 0.6604], ["O", 0.547, 0.463, 0.5441], ["O", 0.0153, 0.9691, 0.8843], ["O", 0.6248, 0.1424, 0.448], ["O", 0.8847, 0.88, 0.9812], ["O", 0.9737, 0.0484, 0.6643], ["O", 0.3929, 0.7848, 0.8021], ["O", 0.3347, 0.3657, 0.4543], ["O", 0.349, 0.2864, 0.5305], ["O", 0.6536, 0.6439, 0.4504], ["Ti", 0.7636, 0.2529, 0.8421], ["O", 0.2029, 0.5127, 0.961], ["Ti", 0.0602, 0.7056, 0.6102], ["O", 0.3394, 0.6259, 0.6802], ["O", 0.1392, 0.5615, 0.6368], ["O", 0.7046, 0.9689, 0.8847], ["O", 0.1179, 0.9475, 0.722], ["O", 0.5366, 0.789, 0.8945], ["Ti", 0.5284, 0.3221, 0.916], ["O", 0.0007, 0.3557, 0.7266], ["O", 0.9886, 0.425, 0.4752], ["O", 0.252, 0.9699, 0.9515], ["Al", 0.8183, 0.5372, 0.8857], ["O", 0.2172, 0.4999, 0.7223], ["O", 0.2007, 0.9411, 0.7981], ["O", 0.5264, 0.5233, 0.7028], ["O", 0.6685, 0.0225, 0.743], ["O", 0.7196, 0.1094, 0.8204], ["O", 0.5787, 0.3673, 0.8032], ["O", 0.5698, 0.6858, 0.6377], ["O", 0.0756, 0.1829, 0.5617], ["Al", 0.6002, 0.0254, 0.7987], ["O", 0.0719, 0.492, 0.7979], ["O", 0.5687, 0.5888, 0.7864], ["O", 0.1116, 0.6341, 0.4621], ["Ti", 0.2675, 0.4678, 0.6198], ["Ti", 0.299, 0.9936, 0.4866], ["Al", 0.178, 0.6264, 0.688], ["Ti", 0.8803, 0.9997, 0.8538], ["O", 0.3212, 0.2815, 0.8192], ["O", 0.8858, 0.2094, 0.5082], ["O", 0.2901, 0.5485, 0.5132], ["O", 0.8003, 0.6806, 0.6866], ["O", 0.0054, 0.9938, 0.4898], ["O", 0.5233, 0.7705, 0.7239], ["O", 0.1322, 0.1688, 0.9119], ["O", 0.4224, 0.3683, 0.744], ["Ti", 0.6324, 0.5613, 0.5092], ["Ti", 0.6048, 0.515, 0.8377], ["O", 0.3783, 0.3717, 0.9872], ["O", 0.9275, 0.6086, 0.8536], ["O", 0.0021, 0.8664, 0.6176], ["O", 0.4656, 0.0043, 0.8272], ["O", 0.9808, 0.2908, 0.6396], ["Ti", 0.6248, 0.0732, 0.9181], ["Ti", 0.1989, 0.6452, 0.9285], ["O", 0.711, 0.0396, 0.965], ["O", 0.9236, 0.395, 0.5649], ["O", 0.791, 0.528, 0.5237], ["O", 0.7453, 0.36, 0.4685], ["O", 0.2328, 0.9993, 0.6463], ["O", 0.8133, 0.6713, 0.7743], ["Al", 0.5041, 0.6442, 0.9135], ["Al", 0.8943, 0.7199, 0.8182], ["Ti", 0.5415, 0.5859, 0.588], ["O", 0.0319, 0.6171, 0.7186], ["O", 0.85, 0.8472, 0.4523], ["Al", 0.0792, 0.4813, 0.745], ["O", 0.6214, 0.2813, 0.7116], ["Al", 0.6731, 0.8184, 0.8618], ["O", 0.264, 0.0403, 0.5394], ["Al", 0.036, 0.3148, 0.5906], ["Ti", 0.259, 0.2441, 0.8674], ["Ti", 0.746, 0.6873, 0.6361], ["O", 0.508, 0.15, 0.7723], ["Al", 0.8616, 0.3192, 0.7499], ["O", 0.5173, 0.4884, 0.4722], ["Al", 0.839, 0.5224, 0.5767], ["O", 0.9385, 0.4232, 0.8907], ["O", 0.8337, 0.8378, 0.8468], ["O", 0.5868, 0.6791, 0.5434], ["Ti", 0.5624, 0.1397, 0.7193], ["O", 0.6165, 0.4282, 0.9463], ["O", 0.6287, 0.859, 0.808], ["O", 0.7946, 0.5689, 0.9386], ["O", 0.359, 0.6866, 0.9299]]}, "structure_after_r2scan": {"lattice_angstrom": [[11.229, 0.0, 0.0], [0.0, 11.229, 0.0], [0.0, 0.0, 32.369]], "sites_fractional": [["Ge", 0.9564, 0.9566, 0.438], ["Ge", 0.2612, 0.242, 0.4307], ["Ge", 0.0345, 0.513, 0.436], ["Ge", 0.2501, 0.779, 0.4338], ["Ge", 0.521, 0.0324, 0.4339], ["Ge", 0.7195, 0.2522, 0.4288], ["Ge", 0.5388, 0.5412, 0.4238], ["Ge", 0.7525, 0.7511, 0.424], ["Ge", 0.3818, 0.1232, 0.3859], ["Ge", 0.3685, 0.636, 0.3923], ["Ge", 0.8706, 0.1244, 0.3957], ["Ge", 0.8829, 0.6122, 0.3904], ["Si", 0.1324, 0.3722, 0.391], ["Si", 0.1087, 0.8743, 0.3906], ["Si", 0.6265, 0.3857, 0.3827], ["Si", 0.6218, 0.8843, 0.3901], ["Si", 0.2441, 0.997, 0.3482], ["Si", 0.2521, 0.4986, 0.3484], ["Si", 0.75, 0.003, 0.3482], ["Si", 0.7562, 0.5015, 0.3446], ["Ge", 0.9996, 0.25, 0.3494], ["Ge", 0.9981, 0.7471, 0.3463], ["Ge", 0.5004, 0.2549, 0.3442], ["Ge", 0.4992, 0.7565, 0.3475], ["Ge", 0.1264, 0.1236, 0.3035], ["Ge", 0.3736, 0.3764, 0.3035], ["Ge", 0.1264, 0.6236, 0.3035], ["Ge", 0.3736, 0.8764, 0.3035], ["Ge", 0.6264, 0.1236, 0.3035], ["Ge", 0.8736, 0.3764, 0.3035], ["Ge", 0.6264, 0.6236, 0.3035], ["Ge", 0.8736, 0.8764, 0.3035], ["Ge", 0.0014, 0.9986, 0.2592], ["Ge", 0.2486, 0.2514, 0.2592], ["Ge", 0.0014, 0.4986, 0.2592], ["Ge", 0.2486, 0.7514, 0.2592], ["Ge", 0.5014, 0.9986, 0.2592], ["Ge", 0.7486, 0.2514, 0.2592], ["Ge", 0.5014, 0.4986, 0.2592], ["Ge", 0.7486, 0.7514, 0.2592], ["Ge", 0.3736, 0.1236, 0.2159], ["Ge", 0.3736, 0.6236, 0.2159], ["Ge", 0.8736, 0.1236, 0.2159], ["Ge", 0.8736, 0.6236, 0.2159], ["Si", 0.1264, 0.3764, 0.2158], ["Si", 0.1264, 0.8764, 0.2158], ["Si", 0.6264, 0.3764, 0.2158], ["Si", 0.6264, 0.8764, 0.2158], ["Si", 0.2486, 0.9986, 0.1735], ["Si", 0.2486, 0.4986, 0.1735], ["Si", 0.7486, 0.9986, 0.1735], ["Si", 0.7486, 0.4986, 0.1735], ["Ge", 0.0014, 0.2514, 0.1735], ["Ge", 0.0014, 0.7514, 0.1735], ["Ge", 0.5014, 0.2514, 0.1735], ["Ge", 0.5014, 0.7514, 0.1735], ["Ge", 0.1264, 0.1236, 0.1301], ["Ge", 0.3736, 0.3764, 0.1301], ["Ge", 0.1264, 0.6236, 0.1301], ["Ge", 0.3736, 0.8764, 0.1301], ["Ge", 0.6264, 0.1236, 0.1301], ["Ge", 0.8736, 0.3764, 0.1301], ["Ge", 0.6264, 0.6236, 0.1301], ["Ge", 0.8736, 0.8764, 0.1301], ["Ge", 0.0018, 0.9977, 0.0872], ["Ge", 0.2525, 0.2432, 0.0866], ["Ge", 0.996, 0.5033, 0.0835], ["Ge", 0.2482, 0.7497, 0.0857], ["Ge", 0.5067, 0.9921, 0.0851], ["Ge", 0.7466, 0.2566, 0.0839], ["Ge", 0.5029, 0.4977, 0.0859], ["Ge", 0.7631, 0.7388, 0.0862], ["Ge", 0.3696, 0.1064, 0.0418], ["Ge", 0.3639, 0.6113, 0.0435], ["Ge", 0.8657, 0.1141, 0.0446], ["Ge", 0.8587, 0.6078, 0.0328], ["Si", 0.1249, 0.3696, 0.046], ["Si", 0.1247, 0.8746, 0.0434], ["Si", 0.6313, 0.3919, 0.0377], ["Si", 0.6433, 0.8663, 0.0459], ["Si", 0.2173, 0.0138, 1.0], ["Si", 0.2658, 0.4581, 0.003], ["Si", 0.7768, 0.9665, 0.0008], ["Si", 0.6736, 0.5181, 0.9736], ["Ge", 0.0107, 0.2269, 0.0066], ["Ge", 0.9877, 0.7647, 0.0], ["Ge", 0.482, 0.2621, 0.009], ["Ge", 0.5079, 0.7384, 0.0099], ["O", 0.4344, 0.8499, 0.9811], ["Ti", 0.0438, 0.9035, 0.7765], ["O", 0.7512, 0.0017, 0.6622], ["Ti", 0.9867, 0.2539, 0.903], ["O", 0.1783, 0.3578, 0.5855], ["O", 0.4604, 0.0188, 0.485], ["O", 0.9489, 0.2584, 0.9573], ["O", 0.3876, 0.5388, 0.6003], ["O", 0.7557, 0.4551, 0.7407], ["O", 0.1366, 0.7484, 0.6652], ["O", 0.4935, 0.5141, 0.8824], ["Ti", 0.0507, 0.4826, 0.8521], ["Ti", 0.2542, 0.1784, 0.5589], ["O", 0.1631, 0.1881, 0.6942], ["O", 0.1058, 0.3214, 0.8613], ["O", 0.244, 0.0688, 0.8581], ["O", 0.9378, 0.0043, 0.8048], ["O", 0.3235, 0.365, 0.6622], ["O", 0.3551, 0.2967, 0.9029], ["O", 0.2256, 0.1288, 0.4678], ["Ti", 0.3926, 0.8692, 0.9271], ["Ti", 0.1078, 0.9146, 0.6697], ["Ti", 0.8864, 0.7017, 0.7355], ["Ti", 0.8679, 0.9497, 0.6224], ["O", 0.5739, 0.6352, 0.9678], ["O", 0.8709, 0.0279, 0.574], ["O", 0.9949, 0.754, 0.7897], ["O", 0.8625, 0.1768, 0.8738], ["Ti", 0.155, 0.0058, 0.9], ["Al", 0.3559, 0.4507, 0.7081], ["O", 0.1211, 0.1184, 0.9948], ["O", 0.9092, 0.6224, 0.6084], ["Al", 0.4833, 0.6566, 0.6865], ["O", 0.1213, 0.6798, 0.5613], ["O", 0.7713, 0.8185, 0.6133], ["O", 0.3317, 0.9159, 0.4326], ["Ti", 0.8039, 0.0045, 0.7133], ["Ti", 0.601, 0.44, 0.7461], ["Ti", 0.8632, 0.3665, 0.5058], ["Ti", 0.0056, 0.2027, 0.6872], ["O", 0.7035, 0.5308, 0.6067], ["O", 0.2452, 0.7933, 0.4901], ["O", 0.2689, 0.8623, 0.8851], ["O", 0.8268, 0.291, 0.7963], ["O", 0.6065, 0.2147, 0.8866], ["O", 0.3121, 0.171, 0.6098], ["O", 0.674, 0.6537, 0.8555], ["Ti", 0.5283, 0.7343, 0.7811], ["Ti", 0.9592, 0.0856, 0.5312], ["Ti", 0.3843, 0.4171, 0.5061], ["O", 0.1572, 0.5799, 0.8781], ["O", 0.4435, 0.1288, 0.6862], ["Ti", 0.3212, 0.9017, 0.8306], ["O", 0.8646, 0.1562, 0.7218], ["O", 0.5229, 0.2032, 0.9588], ["O", 0.4685, 0.0064, 0.9167], ["O", 0.7259, 0.4204, 0.8645], ["Al", 0.1872, 0.657, 0.5118], ["O", 0.8836, 0.8698, 0.7301], ["O", 0.0754, 0.7289, 0.954], ["Al", 0.446, 0.2821, 0.7914], ["Ti", 0.2956, 0.1398, 0.6638], ["O", 0.5508, 0.4561, 0.5462], ["O", 0.0009, 0.9726, 0.8855], ["O", 0.6235, 0.1456, 0.4499], ["O", 0.8802, 0.8784, 0.983], ["O", 0.9766, 0.0305, 0.6654], ["O", 0.3892, 0.7649, 0.8059], ["O", 0.334, 0.3619, 0.456], ["O", 0.3562, 0.2789, 0.5339], ["O", 0.6513, 0.6433, 0.4526], ["Ti", 0.7367, 0.2489, 0.837], ["O", 0.1965, 0.5067, 0.9623], ["Ti", 0.0605, 0.6914, 0.6118], ["O", 0.3331, 0.6102, 0.6872], ["O", 0.1382, 0.5465, 0.6391], ["O", 0.6916, 0.9665, 0.8859], ["O", 0.1087, 0.9225, 0.7246], ["O", 0.5278, 0.7837, 0.8974], ["Ti", 0.5101, 0.3148, 0.9171], ["O", 0.9729, 0.3432, 0.7238], ["O", 0.9852, 0.4147, 0.4762], ["O", 0.2429, 0.9657, 0.9526], ["Al", 0.8253, 0.5125, 0.893], ["O", 0.2024, 0.4763, 0.724], ["O", 0.184, 0.9181, 0.8011], ["O", 0.525, 0.5099, 0.7019], ["O", 0.6539, 0.0129, 0.7414], ["O", 0.7031, 0.0964, 0.8204], ["O", 0.5825, 0.3506, 0.8085], ["O", 0.5659, 0.6783, 0.6399], ["O", 0.075, 0.175, 0.5588], ["Al", 0.5852, 0.0131, 0.7983], ["O", 0.0516, 0.4787, 0.7977], ["O", 0.5568, 0.5682, 0.7867], ["O", 0.1075, 0.6235, 0.465], ["Ti", 0.2628, 0.4515, 0.6207], ["Ti", 0.3035, 0.9899, 0.4864], ["Al", 0.1698, 0.6096, 0.6909], ["Ti", 0.8656, 0.9977, 0.8541], ["O", 0.3203, 0.277, 0.8204], ["O", 0.8758, 0.2022, 0.509], ["O", 0.2897, 0.5389, 0.5171], ["O", 0.7915, 0.6793, 0.6885], ["O", 0.0071, 0.9908, 0.4889], ["O", 0.5152, 0.7551, 0.7271], ["O", 0.1273, 0.1623, 0.9134], ["O", 0.4292, 0.3597, 0.7454], ["Ti", 0.6316, 0.5595, 0.5105], ["Ti", 0.6045, 0.5118, 0.8414], ["O", 0.3713, 0.3678, 0.9893], ["O", 0.9131, 0.5954, 0.8574], ["O", 0.0071, 0.8531, 0.6187], ["O", 0.4493, 0.9904, 0.8262], ["O", 0.9837, 0.2687, 0.6386], ["Ti", 0.6136, 0.0711, 0.9194], ["Ti", 0.1886, 0.6366, 0.9291], ["O", 0.7043, 0.038, 0.9658], ["O", 0.918, 0.385, 0.5662], ["O", 0.7894, 0.5242, 0.526], ["O", 0.7392, 0.3593, 0.47], ["O", 0.2441, 0.9875, 0.6556], ["O", 0.7922, 0.6691, 0.7775], ["Al", 0.4929, 0.6387, 0.9162], ["Al", 0.8735, 0.7079, 0.8226], ["Ti", 0.5405, 0.5731, 0.5891], ["O", 0.021, 0.6042, 0.7205], ["O", 0.8476, 0.8465, 0.4538], ["Al", 0.0589, 0.462, 0.7444], ["O", 0.6584, 0.2723, 0.7244], ["Al", 0.6593, 0.8189, 0.8628], ["O", 0.2695, 0.0263, 0.541], ["Al", 0.033, 0.3028, 0.5895], ["Ti", 0.2481, 0.2353, 0.8666], ["Ti", 0.7401, 0.6803, 0.6374], ["O", 0.4985, 0.1416, 0.774], ["Al", 0.8214, 0.3066, 0.7418], ["O", 0.514, 0.489, 0.4747], ["Al", 0.837, 0.5136, 0.5786], ["O", 0.9471, 0.4145, 0.8966], ["O", 0.8216, 0.8324, 0.8501], ["O", 0.5828, 0.673, 0.5461], ["Ti", 0.5626, 0.1436, 0.7228], ["O", 0.5963, 0.4215, 0.9474], ["O", 0.6182, 0.8538, 0.8082], ["O", 0.7806, 0.5534, 0.9424], ["O", 0.3479, 0.6812, 0.9319]]}, "definitions": "The barrier for holes is the channel's valence edge less the insulator's, and that for electrons is the insulator's conduction edge less the channel's. By our own rule, the glass's valence edge passes over one filled level for every 20 anions, which in oxides usually puts it 0.2 to 0.7 eV under the highest, and with nitrogen can put it further. Its conduction edge passes over up to as many empty levels that are spread over fewer than ten atoms.", "run_times": ["r²SCAN and HSE06 on the channel's crystal in our DFT code (8 atoms): 227 s on 16 vCPUs (AMD EPYC).", "melt, quench and vibrations of the glass with PET-MAD, 6 runs (114 atoms): 1,011 to 3,259 s each on 4 vCPUs (AMD EPYC, Intel Xeon).", "r²SCAN relaxation of the glass in our DFT code, 6 runs (114 atoms): 155 to 1,145 s each on 16 vCPUs (AMD EPYC, Intel Xeon).", "levels of the glass in our DFT code, once with HSE06 and twice with dielectric-dependent PBE0, 6 runs (114 atoms): 428 to 789 s each on 16 vCPUs (AMD EPYC, Intel Xeon).", "melt and quench of the insulator on the channel with PET-MAD, 10 runs (235 atoms): 754 to 1,261 s each on 16 vCPUs (Intel Xeon).", "r²SCAN relaxation of the stack in our DFT code, 10 runs (235 atoms): 223 to 607 s each on 16 vCPUs (Intel Xeon)."]}